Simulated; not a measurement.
{"formula": "Ba2BeN2", "space_group": "I4/mmm", "property": "spin–orbit splittings at the band edges", "method": {"name": "r²SCAN with spin–orbit coupling", "program": "dft", "known_error": "In our tests on 11 semiconductors with no atom heavier than tellurium, r²SCAN's split-off energies were typically 5% under the measured ones (in Carrier and Wei, arXiv:cond-mat/0403409), while its gaps are usually too narrow, and its spin splittings have had only one test against measurement (Sakano et al., arXiv:1205.3005)."}, "notes": ["The bands, and so the gap, were made self-consistent with spin–orbit coupling, with no atom moved.", "The crystal has an inversion, which with time reversal keeps every level twofold, so no band's spins are split.", "Coordinates of k are in the reciprocal axes of the conventional cell.", "The remaining notes are on the crystal's structure and ground state.", "The gap in r²SCAN is typically 20 to 30% too narrow, by our tests."], "structure": {"cell": {"a": 4.104, "c": 12.141}, "sites": [["Ba", "4e", 0, 0, 0.3495], ["Be", "2a", 0, 0, 0], ["N", "4e", 0, 0, 0.1271]], "relaxed_in": "r²SCAN", "starting_structure": "a calculated one, made by putting other elements into a structure from the Materials Project or the Crystallography Open Database and relaxing it with the learned potential PET-OMat"}, "values": {"r²SCAN_gap_without_the_coupling_eV": 1.13, "r²SCAN_gap_with_the_coupling_eV": 1.11, "valence_top_at": "Γ", "conduction_bottom_at": "zone-boundary point k = (0, 0, 1)", "valence_spin_splitting_meV": 0, "valence_spin_splitting_coefficient_α_eV_Å": 0, "conduction_spin_splitting_meV": 0, "conduction_spin_splitting_coefficient_α_eV_Å": 0}, "ground_state": {"method": "r²SCAN", "program": "dft", "energy_above_hull_meV_per_atom": 30, "magnetic_order": "none"}, "notes_on_the_results": {"notes": ["Without the coupling, neither edge is a threefold level that lies clear of the other bands, so no split-off energy is given."]}, "run_times": {"this_property": ["r²SCAN+SOC single point with band energies (5 atoms, 100 k-points, with a search for the band edges over many further k-points): 9 s on 16 vCPUs (Intel Xeon)."]}}